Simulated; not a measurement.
{"formula": "Ca2GeTe3", "space_group": "Immm", "property": "dielectric response", "method": {"name": "r²SCAN perturbation theory for the field, and r²SCAN+rVV10 finite displacements for the vibrations, at 0 K", "program": "dft", "known_error": "In our tests against measurements, in r²SCAN, electronic permittivities of main-group and closed-shell compounds were typically 4% too high (65 crystals)."}, "notes": ["In our tests on crystals that have gaps under 1.5 eV and no Pb or Bi, the electronic permittivity was up to 40% off.", "The indices and the reflectance, at normal incidence, hold well below the gap and above the vibrations, and the polarisability is by Clausius and Mossotti's relation. A single permittivity is a mean over directions, and the single index and the reflectance follow from the mean electronic permittivity. The principal indices are listed lowest first, and the birefringence is their spread.", "Tensors have x along a and y in the plane of a and b, and a Born tensor is that of the atom at its site's listed position, with a row for each direction of the field. An element's sites are numbered in the structure's order.", "The listed frequencies are harmonic, at Γ and transverse, with each degenerate set given once, and a negative one is imaginary. Stability away from Γ wasn't calculated.", "The values leave out spin–orbit coupling.", "The remaining notes are on the crystal's structure and ground state.", "The gap in r²SCAN+rVV10 is typically 20 to 30% too narrow, by our tests."], "caution": "Some of these results are doubtful; see the notes after them.", "values": {"static_permittivity": null, "electronic_permittivity": 11.6, "ionic_permittivity": null, "refractive_index": 3.41, "principal_refractive_indices": [2.971, 3.178, 4.0], "birefringence": 1.029, "reflectance_below_the_gap": 0.299, "electronic_polarisability_Å3_per_formula_unit": 33.9, "static_permittivity_tensor": null, "electronic_permittivity_tensor": [[10.1, 0, 0], [0, 16.0, 0], [0, 0, 8.83]], "born_charges_e": [{"site": "Ca", "mean": 2.32, "tensor": [[2.25, 0, 0], [0, 2.0, 0], [0, 0, 2.7]]}, {"site": "Ge", "mean": 5.35, "tensor": [[5.36, 0, 0], [0, 7.22, 0], [0, 0, 3.46]]}, {"site": "Te1", "mean": -3.84, "tensor": [[-2.27, 0, 0], [0, -6.86, 0], [0, 0, -2.38]]}, {"site": "Te2", "mean": -3.07, "tensor": [[-3.79, 0, 0], [0, -2.18, 0], [0, 0, -3.24]]}], "infrared_active_frequencies_cm-1": [-97, -27, 66, 84, 95, 111, 165, 177, 192], "permittivity_that_each_adds": null, "other_optical_frequencies_cm-1": [72, 91, 104, 153, 185, 198], "highest_polar_longitudinal_frequency_cm-1": 216}, "structure": {"cell": {"a": 4.404, "b": 6.221, "c": 13.285}, "sites": [["Ca", "4i", 0, 0, 0.3322], ["Ge", "2a", 0, 0, 0], ["Te", "2d", 0.5, 0, 0.5], ["Te", "4j", 0.5, 0, 0.1579]], "relaxed_in": "r²SCAN+rVV10", "starting_structure": "a calculated one from the Alexandria database"}, "ground_state": {"method": "r²SCAN+rVV10", "program": "dft", "energy_above_hull_meV_per_atom": 71, "magnetic_order": "none"}, "notes_on_the_results": {"notes": ["The least direct gap is only 1.29 eV in r²SCAN+rVV10, whose gaps are usually too narrow, so the electronic permittivity and the figures that grow with it may be too large. In our tests r²SCAN's ε∞ was 7% above measurement in GaAs, but 29% in Cu₂O, whose band edge has d states.", "The static permittivity is too unsure to count as a result. A vibration at Γ is imaginary, at 97i cm⁻¹, so in r²SCAN+rVV10 the crystal would distort, unless zero-point motion or heat holds it. The ions' response holds only at a minimum. Moving the atoms along the vibration at 97i cm⁻¹ would lower the space group to Imm2. From the electrons and the real vibrations alone, the static permittivity would be 14.8 along a, 18.3 along b and 22.7 along c, with a mean of 18.6. That leaves out a polar vibration that came out imaginary or at zero, so a real crystal's value may be far higher for a field along that vibration's dipole.", "The lowest optical vibration's kinetic energy is 67% Ge and 33% Te, and the highest one's 80% Ca and 20% Te.", "By site, the lowest vibration's kinetic energy is 67% Ge and 33% Te1.", "The structure's symmetry forbids piezoelectricity."]}, "run_times": {"this_property": ["r²SCAN+rVV10 finite-difference Γ-point phonons with their ground state (6 atoms, 135 k-points): 56 s on 16 vCPUs (Intel Xeon).", "r²SCAN DFPT permittivity and Born charges with their ground state (6 atoms, 135 k-points, 540-point k-mesh for the density and further k-points of its own for the field's response): 52 s on 16 vCPUs (Intel Xeon).", "Together these used 29 vCPU-minutes."]}}